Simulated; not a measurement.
{"formula": "TaN", "space_group": "Fm-3m", "property": "a calculation that gave no result", "of": {"calculation": "a core-hole calculation", "settings": {"element": "Ta"}}, "method": {"name": "a core-hole calculation, for the crystal as relaxed in r²SCAN", "program": "VASP 6.6.1"}, "structure": {"cell": {"a": 4.396}, "sites": [["Ta", "4a", 0, 0, 0], ["N", "4b", 0.5, 0.5, 0.5]], "relaxed_in": "r²SCAN", "starting_structure": "a calculated one from the Materials Project"}, "ground_state": {"method": "r²SCAN", "program": "our DFT code", "energy_above_hull_meV_per_atom": 397, "magnetic_order": "none"}, "notes_on_the_results": {"notes": ["The electrons did not reach self-consistency.", "The remaining notes are on the crystal's structure and ground state.", "The crystal lies 397 meV per atom above another structure of this formula, a measured one (COD 2106407) in space group P-62m."]}, "run_times": {"this_calculation": ["VASP, r²SCAN ground state with its core levels (2 atoms, 21×21×21 k-mesh): 19 s on 16 vCPUs (AMD EPYC).", "VASP, r²SCAN ΔSCF core-level binding energy from a ground state and a core-hole run, with its SCF unconverged (32 atoms, 4×4×4 k-mesh): 7.3 min on 16 vCPUs (AMD EPYC).", "Together these used 2.0 vCPU-hours."]}}